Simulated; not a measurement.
{"formula": "Rh2IrPt9", "space_group": "P4/mmm", "property": "Bader charges", "method": {"name": "r²SCAN, with Bader's analysis of the density", "program": "our DFT code", "known_error": "In our tests on over 100 crystals, our DFT code's and VASP's mean charges of an element differed by 0.01 e in the median, and by about 0.3 e at most, in perchlorates, where our DFT code's match a calculation with all the electrons."}, "notes": ["A Bader charge is not an oxidation state: in a salt it's usually smaller, and in an alloy it also counts how the atoms share the space.", "Our own script averages the atoms' charges, and gives any maximum of the density on a bond between two like atoms of a non-metal or metalloid to those atoms.", "Electrons between the atoms, as in an electride, count as an atom's unless the density has a maximum there.", "The values leave out spin–orbit coupling.", "The remaining notes are on the crystal's structure and ground state.", "The magnetic orders were compared without spin–orbit coupling, which is strong on Rh, and can change which is lowest."], "caution": "The crystal's structure or ground state is in some doubt; see the notes after the results.", "structure": {"cell": {"a": 3.907, "c": 11.747}, "sites": [["Rh", "2g", 0, 0, 0.3327], ["Ir", "1a", 0, 0, 0], ["Pt", "1c", 0.5, 0.5, 0], ["Pt", "2e", 0, 0.5, 0.5], ["Pt", "2h", 0.5, 0.5, 0.3342], ["Pt", "4i", 0, 0.5, 0.1666]], "relaxed_in": "r²SCAN", "starting_structure": "a calculated one from the Alexandria database"}, "values": {"mean_charges_e": {"Rh": 0.26, "Ir": 0.15, "Pt": -0.07}, "mean_basin_volumes_Å3": {"Rh": 13.4, "Ir": 14.9, "Pt": 15.3}}, "ground_state": {"method": "r²SCAN", "program": "our DFT code", "energy_above_hull_meV_per_atom": 38, "magnetic_order": "ferromagnetic", "kind_of_order_is_decided_in_this_method": false}, "notes_on_the_results": {"notes": ["The remaining notes are on the crystal's structure and ground state.", "The magnetic order is undecided, since the lowest states are too close to rank with confidence. DFT often gives a metal weak moments that the real one lacks, so this one's may not be real.", "Spin–orbit coupling takes the ground state's largest spin moment from 0.56 to 0.32 μB."]}, "run_times": {"this_property": ["Our DFT code, r²SCAN single point with Bader charges (12 atoms, 648 k-points, spin-polarised): 38 s on 16 vCPUs (AMD EPYC)."]}}